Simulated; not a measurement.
{"formula": "AgAuF4", "space_group": "I4/mcm", "property": "point defect", "of": {"defect": "interstitial Ag"}, "method": {"name": "r²SCAN supercell at one k-point, searched from several starting structures in PBEsol, corrected for its size, and set against HSE06's band edges", "program": "VASP 6.6.1, with our DFT code for the band edges and the permittivity, and pydefect 0.10.1 for the correction", "known_error": "This sort of defect wasn't checked systematically, but donors' levels deeper than 0.1 eV were 0.4 eV from measured ones on average, and anion vacancies' 0.6 eV; formation energies were 0.5 eV off for Schottky and Frenkel pairs, nearly all in halides, and a like calculation of neutral oxygen vacancies was 0.8 eV off."}, "notes": ["Charges from +3 to −1 were calculated, in a supercell of 60 atoms whose images lie 10.5 Å apart. There, at one mean-value k-point, away from Γ, VASP relaxed six defect structures with PBEsol, and then, with r²SCAN, the best at each charge that the defect held. A relaxation stops, often at its first step in the second functional, once it is predicted to gain under 4 meV more in the first or 8 meV in the second, and that gain is counted. One that runs out of steps may have up to 50 meV left. The size correction (after Kumagai and Oba) uses a static permittivity of 5.6 to 6.9 by axis.", "The band edges are HSE06's, by our DFT code, 2.7 eV apart. Aligned by the mean electrostatic potential, HSE06's valence-band top lies 0.91 eV below r²SCAN's, and its conduction-band bottom 0.59 eV above r²SCAN's, whose gap is 1.17 eV with the supercell's settings. These values leave out spin–orbit coupling, which narrows the ground state's gap by 0.03 eV. Unless it is said below, a deep level stays put while those edges move, so its depth changes by that edge's shift.", "Each charge's spin was chosen at a k-point that splits degenerate levels, and in PBEsol unless another came close there, so a higher one may be the true one. Only its likeliest places were calculated, so a lower one may have been missed. Only the nearest neighbours are listed, so longer bonds may be left out.", "The remaining notes are on the crystal's structure and ground state.", "r²SCAN puts Cu's and Ag's filled d levels too high, so such a compound's gap is typically 1 to 2 eV too narrow, and can close."], "caution": "Some of these results are doubtful; see the notes after them.", "structure": {"cell": {"a": 5.731, "c": 10.746}, "sites": [["Ag", "4a", 0, 0, 0.25], ["Au", "4d", 0, 0.5, 0], ["F", "16l", 0.1709, 0.6709, 0.1277]], "relaxed_in": "r²SCAN", "starting_structure": "a measured one from the Crystallography Open Database"}, "values": {"stable_charges": null, "transition_levels": null, "formation_energy_with_fermi_level_at_valence_band_top_eV": null, "formation_energy_with_fermi_level_in_mid_gap_eV": null}, "ground_state": {"method": "r²SCAN", "program": "our DFT code", "energy_above_hull_meV_per_atom": 0, "magnetic_order": "none"}, "notes_on_the_results": {"notes": ["The defect's levels aren't settled, since at a charge of −1 a run didn't finish or didn't settle.", "The study goes on without counting those runs of the defect, so none of the numbers below is settled. That leaves no calculated state at a charge of −1, though one there may be stable. It may lie far lower, so any formation energy below may be far too high, and any charge beyond those that were calculated is a guess. As the Fermi level rises through the gap, the defect's charge goes from +1 to 0. (+1/0) lies 1.62 eV above the valence-band top and 1.04 eV below the conduction-band bottom. A missing state could only deepen the donor level.", "At a charge of +1, it has 8 F at 2.59 Å, 2 Ag at 2.85 Å and 4 Au at 2.94 Å. At a charge of 0, with one unpaired electron and 58% of the atoms' spin on four Au, it has 8 F at 2.60 Å, 2 Ag at 2.82 Å and 4 Au at 2.94 Å.", "Formation energy, not settled: 1.21 eV with the Fermi level in mid-gap (−0.12 eV at the valence-band top and 1.50 eV at the conduction-band bottom), under the conditions of growth that favour the defect most, with a chemical potential, counted from the element at 0 K, of −0.51 eV for Ag, in equilibrium with elemental Au and solid AgF from our own calculations. Under the conditions that favour it least, it costs 1.31 eV more. Where the energy is below zero, the defect would form until it had moved the Fermi level.", "At a charge of 0 the defect can capture a hole from the valence-band top, which frees 1.62 eV. Its luminescence isn't settled, since its levels aren't, so these numbers are only for information. The atoms then move, by 0.9 amu^½ Å in mass-weighted distance, and give 0.27 eV to phonons, so the emission peaks at 1.35 eV. Of that relaxation, 0.11 eV is the correction for the cell's size, mostly for the ions' polarisation beyond it. The motion and its forces are only those within the cell. By the forces that set off that motion, the phonons' mean energy is 51 meV, and so the Huang–Rhys factor is 5.2. That makes the band 0.27 eV wide at half its height in the cold, and 0.32 eV at 300 K. The two states' parabolas cross 1.7 eV up, which is the classical barrier to capture without light. Any error in HSE06's gap passes into these energies.", "At a charge of −1 at least one starting structure didn't settle, or rearranged the whole cell, and is left out. Where Ag has a partly filled d or f shell, its levels are less sure, since r²SCAN misplaces such a shell."]}, "run_times": {"this_property": ["Our DFT code, r²SCAN single point, 2 runs (12 atoms): 8 s (75 k-points) and 9 s (245 k-points) on 4 vCPUs (AMD EPYC).", "Our DFT code, HSE06 single point with band energies (12 atoms, 5×5×5 k-mesh, bands at 1 k-point): 54 s on 16 vCPUs (AMD EPYC).", "Our DFT code, r²SCAN single point with band energies (12 atoms, 5×5×5 k-mesh, bands at 4 k-points): 8 s on 4 vCPUs (AMD EPYC).", "Our DFT code, r²SCAN DFPT Γ-point phonons, permittivity and Born charges with their ground state (12 atoms, 147 k-points, further k-points of its own for the field's response): 42 s on 16 vCPUs (AMD EPYC).", "pydefect, finite-size charge corrections, 7 runs: 2 to 3 s each on 4 vCPUs (AMD EPYC), summing to 20 s.", "Its runs, timed or not, include those on the perfect crystal, and any on an element, but not those behind its hull of competing phases."]}}